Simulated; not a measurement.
{"material": "amorphous SiO₂/largely crystalline HfO₂ with an oxide layer of 75% Y and 25% Sc", "family": "dipole layers between amorphous silica and largely crystalline hafnia", "design": {"dopant": "Y", "codopant": "Sc", "share": 25}, "added_cations_1e14_per_cm2": {"Sc": 1.81, "Y": 5.44}, "method": "Learned potentials made this structure. NEP89 quenched the two films, and PET-MAD relaxed them, and then, with every mass set to 25 u, melted the middle of the stack at 5000 K, held it at 3200 K for 4.5 ps, cooled it to 1400 K in 9 ps and then to 100 K, and relaxed it. r²SCAN at 500 eV (PAW, Γ point, dipole correction) then relaxed it for up to 12 steps, towards 0.12 eV/Å. Atoms tagged 0 stayed where the potentials put them, and those tagged 2 moved as one body. The undoped stacks' and crystalline oxides' values were calculated beforehand in the DFT code, with the same PAW files. A threshold shift is the vacuum step of a blank, which is the same stack with a layer of HfO₂, less this stack's.", "check_against_measurements": "This method missed its check: for six elements, differences between mean shifts were 0.32 V off, where 0.25 was allowed and predicting no change gives 0.44. That supports a large change's direction, and not its size. The other quantities are unchecked. Measured with Sc alone, in other stacks: −0.05 V for a whole film of its oxide, with fixed charge taken out (Adachi et al., ECS Transactions 11(4), 157, 2007). Measured with Y alone, in other stacks: −0.14 V for 0.1 nm of its oxide, and −0.22 V for 0.7 nm (Zheng et al., IEEE Transactions on Electron Devices, 2022).", "limits": "There is no silicon channel, gate metal or fixed charge, and the layer was put at the interface by hand. The potentials have no explicit long-range electrostatics. PET-MAD's energies favour large dipoles more than r²SCAN's do, so it probably exaggerates differences between layers. The slab's free faces can set its gap. The melt's height is fixed by an assumed volume for each oxide, which the added thickness mostly repeats.", "note": "This is one small glass. Its step scatters from glass to glass by 0.6 to 1.2 V, depending on the layer, so only the mean of many is a prediction. A state's shares are as the DFT code divides it among the atoms, and another division would give other shares.", "zero_of_the_shifts": "The blank only adds HfO₂ to HfO₂, which should shift nothing, yet its vacuum step lies 0.26 ± 0.05 V from that of the stack with no layer, for an unknown cause. So the zero of these shifts is unsure by about that much, and those from the blank were mostly more negative than the measured ones.", "threshold_shift_of_all_cells_V": {"mean": -0.371, "standard_error": 0.071, "cells": 128, "mean_from_the_stack_with_no_layer": -0.106}, "r2SCAN": {"vacuum_step_hafnia_less_silica_eV": -0.639, "slab_gap_eV": 3.88, "highest_filled_state_shares": {"Si": 0.01, "O": 0.94, "Hf": 0.03, "Y": 0.01, "Sc": 0.01}, "lowest_empty_state_shares": {"Si": 0.02, "O": 0.42, "Hf": 0.29, "Y": 0.23, "Sc": 0.05}, "threshold_shift_V": -1.443, "largest_force_left_eV_per_angstrom": 0.088, "dopants": {"Sc": {"effective_coordination_number": 4.24, "oxygen_bond_angstrom": 2.04, "share_of_its_oxygens_on_Si": 1.0, "share_of_its_oxygens_on_Hf": 0.0}, "Y": {"effective_coordination_number": 5.47, "oxygen_bond_angstrom": 2.288, "share_of_its_oxygens_on_Si": 0.38, "share_of_its_oxygens_on_Hf": 0.62}}, "Si_O_Si_bridges": 41, "oxygens_on_one_Si": 14, "O_O_bonds": 0}, "structure_from_the_learned_potentials": {"cell_angstrom": [10.5, 10.5, 29.0], "elements": "Si Si Si O O Si O Si O O O O O Si O Si O Si O O O Si O O Si O O O O O Si Si Si O Si Si O Si O O O O Si O Si O O O O O Si Si O O O Si Si O O O Si O O Si O O O O O O O O Hf O O O Hf O O O O O O O O O O O Hf Hf O O O O Hf O Hf Hf Hf Hf Hf O O O O Hf O Hf O Hf Hf O O O O Hf O O Hf O Hf Hf Hf O O Hf Hf O Hf Hf O O O O Hf O O O O O O O O O Y Y Y Y O O O O O O O O Y O Y Sc O O O Sc", "tags": "10000010011110101010001000001111110011000001101000111111111011110110100012221221221222211111122111212121121212221121112221122111221221211122122111111111111111111111", "positions_angstrom": [[4.055, 6.809, 12.065], [4.351, 6.326, 8.954], [2.448, 8.462, 8.105], [2.838, 4.144, 6.265], [7.627, 9.33, 5.407], [5.653, 1.527, 7.854], [5.014, 0.909, 9.198], [7.677, 0.293, 6.102], [6.146, 0.677, 6.535], [9.011, 4.999, 12.001], [8.831, 7.46, 12.711], [3.953, 6.294, 10.534], [3.021, 8.078, 12.303], [7.079, 5.138, 6.207], [10.023, 9.352, 9.324], [1.261, 4.443, 6.515], [3.679, 5.626, 13.116], [0.442, 7.311, 6.456], [5.175, 9.174, 10.478], [1.574, 8.473, 6.722], [0.241, 3.421, 5.714], [9.214, 2.897, 6.03], [8.663, 2.41, 12.502], [8.537, 1.519, 5.371], [8.112, 7.9, 6.037], [5.745, 7.101, 8.796], [7.882, 7.853, 7.658], [10.353, 6.924, 7.906], [10.035, 3.45, 10.22], [0.255, 0.473, 11.393], [0.098, 7.81, 9.306], [10.393, 0.37, 9.826], [9.102, 8.302, 14.104], [2.11, 3.071, 10.257], [7.291, 6.694, 8.647], [4.309, 4.074, 6.943], [7.757, 8.24, 15.026], [8.949, 6.502, 11.406], [3.362, 9.729, 8.453], [4.557, 2.524, 7.256], [8.149, 4.062, 5.646], [8.451, 0.153, 7.519], [8.473, 1.536, 8.388], [0.716, 1.443, 8.899], [4.146, 10.219, 9.796], [7.405, 5.312, 7.799], [1.645, 8.194, 9.465], [3.285, 7.091, 8.019], [7.002, 2.208, 8.458], [9.685, 7.836, 5.603], [5.831, 9.034, 11.984], [9.672, 3.517, 11.809], [7.858, 6.634, 10.178], [5.209, 8.432, 16.211], [0.451, 3.24, 12.798], [3.233, 9.685, 12.535], [2.546, 2.661, 15.964], [8.859, 1.028, 9.881], [5.41, 3.826, 14.085], [4.376, 4.826, 8.378], [3.886, 4.077, 13.713], [3.373, 2.892, 12.774], [4.804, 9.858, 12.99], [0.86, 3.148, 9.274], [0.984, 4.418, 8.134], [3.129, 0.073, 11.071], [5.569, 7.44, 12.353], [9.368, 2.627, 7.628], [10.293, 6.935, 10.615], [7.318, 6.586, 5.473], [1.026, 5.926, 5.877], [5.529, 4.662, 6.018], [1.465, 9.988, 19.416], [3.874, 6.534, 21.807], [6.361, 1.287, 23.566], [3.874, 10.033, 21.808], [6.665, 3.065, 19.529], [6.404, 6.534, 21.609], [1.156, 6.53, 21.63], [5.284, 4.807, 19.955], [6.36, 4.785, 23.563], [3.562, 1.28, 23.627], [2.452, 1.348, 19.568], [8.801, 8.282, 23.629], [1.116, 4.78, 23.586], [6.361, 8.29, 23.559], [9.13, 3.027, 21.814], [10.296, 4.55, 15.918], [6.533, 10.028, 19.499], [3.63, 8.178, 17.484], [5.319, 8.42, 19.956], [0.018, 4.79, 19.96], [2.604, 6.239, 17.637], [6.403, 10.041, 21.605], [2.413, 6.531, 23.21], [5.123, 6.671, 18.153], [1.338, 6.409, 19.461], [8.974, 4.702, 17.62], [10.248, 1.278, 22.109], [9.169, 1.243, 18.363], [7.654, 10.032, 23.194], [5.204, 3.02, 18.113], [1.158, 10.032, 21.628], [2.538, 3.147, 17.578], [2.524, 4.704, 19.649], [2.412, 3.029, 23.209], [4.928, 4.925, 16.402], [10.245, 4.778, 22.112], [7.841, 8.32, 19.776], [7.654, 6.531, 23.196], [2.413, 10.031, 23.21], [9.13, 10.03, 21.812], [0.006, 8.272, 19.931], [5.576, 0.106, 17.752], [6.405, 3.03, 21.606], [1.245, 3.092, 19.468], [7.777, 1.228, 19.786], [5.198, 1.232, 19.973], [7.653, 3.028, 23.195], [3.561, 8.281, 23.626], [4.992, 4.783, 22.09], [4.091, 4.846, 18.214], [6.597, 6.637, 19.524], [1.158, 3.025, 21.627], [3.876, 3.032, 21.81], [9.232, 8.269, 18.343], [3.993, 1.301, 18.195], [2.351, 8.179, 15.942], [4.991, 8.285, 22.088], [4.993, 1.283, 22.089], [2.186, 10.391, 13.495], [1.117, 8.282, 23.586], [8.8, 4.778, 23.627], [9.534, 9.891, 13.851], [10.246, 8.281, 22.112], [7.735, 4.84, 19.365], [10.465, 1.188, 19.936], [0.079, 9.978, 17.832], [1.117, 1.283, 23.586], [8.803, 1.278, 23.628], [7.882, 1.515, 15.428], [9.131, 6.53, 21.817], [3.56, 4.782, 23.624], [7.864, 2.809, 17.843], [6.753, 10.047, 15.917], [1.212, 6.196, 15.88], [6.174, 3.108, 15.95], [6.358, 6.537, 16.047], [10.458, 6.553, 17.852], [3.921, 1.765, 16.049], [8.046, 9.938, 17.775], [2.465, 8.178, 19.352], [10.404, 7.798, 14.956], [7.713, 4.702, 16.06], [7.266, 9.702, 12.092], [2.737, 4.022, 15.015], [9.73, 2.8, 14.803], [2.863, 10.105, 17.773], [1.144, 9.841, 15.339], [8.808, 0.426, 12.224], [7.86, 6.805, 17.723], [1.195, 1.791, 15.553], [10.296, 2.952, 18.038], [1.967, 2.002, 11.902]]}, "structure_after_r2SCAN": {"cell_angstrom": [10.5, 10.5, 29.0], "elements": "Si Si Si O O Si O Si O O O O O Si O Si O Si O O O Si O O Si O O O O O Si Si Si O Si Si O Si O O O O Si O Si O O O O O Si Si O O O Si Si O O O Si O O Si O O O O O O O O Hf O O O Hf O O O O O O O O O O O Hf Hf O O O O Hf O Hf Hf Hf Hf Hf O O O O Hf O Hf O Hf Hf O O O O Hf O O Hf O Hf Hf Hf O O Hf Hf O Hf Hf O O O O Hf O O O O O O O O O Y Y Y Y O O O O O O O O Y O Y Sc O O O Sc", "tags": "10000010011110101010001000001111110011000001101000111111111011110110100012221221221222211111122111212121121212221121112221122111221221211122122111111111111111111111", "positions_angstrom": [[4.008, 6.941, 12.009], [4.351, 6.326, 8.954], [2.448, 8.462, 8.105], [2.838, 4.144, 6.265], [7.627, 9.33, 5.407], [5.653, 1.527, 7.854], [5.031, 0.923, 9.193], [7.677, 0.293, 6.102], [6.146, 0.677, 6.535], [9.02, 5.059, 11.972], [8.899, 7.586, 12.557], [3.931, 6.35, 10.513], [3.0, 8.221, 12.212], [7.079, 5.138, 6.207], [9.989, 9.325, 9.346], [1.261, 4.443, 6.515], [3.529, 5.795, 13.035], [0.442, 7.311, 6.456], [5.176, 9.19, 10.448], [1.574, 8.473, 6.722], [0.241, 3.421, 5.714], [9.214, 2.897, 6.03], [8.629, 2.517, 12.371], [8.537, 1.519, 5.371], [8.112, 7.9, 6.037], [5.745, 7.101, 8.796], [7.882, 7.853, 7.658], [10.353, 6.924, 7.906], [9.991, 3.488, 10.112], [0.245, 0.513, 11.357], [0.108, 7.805, 9.295], [10.378, 0.351, 9.808], [9.161, 8.439, 13.933], [2.077, 3.003, 10.185], [7.291, 6.694, 8.647], [4.309, 4.074, 6.943], [7.792, 8.33, 14.788], [8.989, 6.538, 11.346], [3.362, 9.729, 8.453], [4.557, 2.524, 7.256], [8.149, 4.062, 5.646], [8.451, 0.153, 7.519], [8.473, 1.536, 8.388], [0.658, 1.409, 8.835], [4.154, 10.239, 9.765], [7.405, 5.312, 7.799], [1.643, 8.226, 9.461], [3.285, 7.091, 8.019], [7.002, 2.208, 8.458], [9.685, 7.836, 5.603], [5.823, 9.093, 11.954], [9.66, 3.588, 11.694], [7.879, 6.672, 10.152], [5.219, 8.458, 15.708], [0.445, 3.299, 12.654], [3.242, 9.814, 12.47], [2.527, 2.738, 15.576], [8.836, 1.01, 9.875], [5.448, 4.053, 13.656], [4.376, 4.826, 8.378], [3.879, 4.222, 13.465], [3.379, 3.004, 12.568], [4.812, 9.957, 12.94], [0.832, 3.118, 9.221], [0.984, 4.418, 8.134], [3.147, 0.143, 10.997], [5.535, 7.51, 12.352], [9.368, 2.627, 7.628], [10.356, 6.86, 10.557], [7.318, 6.586, 5.473], [1.026, 5.926, 5.877], [5.529, 4.662, 6.018], [1.432, 10.09, 18.928], [3.861, 6.641, 21.29], [6.348, 1.394, 23.049], [3.861, 10.14, 21.292], [6.662, 3.155, 19.029], [6.391, 6.641, 21.092], [1.144, 6.637, 21.113], [5.28, 4.897, 19.453], [6.348, 4.892, 23.046], [3.549, 1.387, 23.11], [2.444, 1.419, 19.103], [8.788, 8.388, 23.112], [1.103, 4.887, 23.069], [6.348, 8.397, 23.042], [9.118, 3.134, 21.298], [10.353, 4.73, 15.542], [6.524, 10.108, 18.996], [3.687, 8.287, 17.026], [5.293, 8.525, 19.431], [-0.005, 4.884, 19.416], [2.639, 6.356, 17.188], [6.39, 10.148, 21.088], [2.4, 6.638, 22.693], [5.152, 6.752, 17.661], [1.352, 6.522, 18.968], [9.013, 4.869, 17.19], [10.236, 1.385, 21.593], [9.124, 1.334, 17.882], [7.641, 10.139, 22.677], [5.201, 3.094, 17.621], [1.145, 10.139, 21.112], [2.547, 3.206, 17.181], [2.508, 4.808, 19.173], [2.4, 3.136, 22.692], [4.924, 5.008, 15.942], [10.233, 4.885, 21.595], [7.83, 8.405, 19.257], [7.641, 6.638, 22.68], [2.4, 10.138, 22.693], [9.117, 10.136, 21.296], [-0.017, 8.411, 19.418], [5.476, 0.097, 17.273], [6.393, 3.137, 21.09], [1.227, 3.184, 18.962], [7.752, 1.326, 19.307], [5.187, 1.327, 19.462], [7.641, 3.135, 22.679], [3.548, 8.388, 23.109], [4.979, 4.89, 21.573], [4.093, 4.935, 17.747], [6.614, 6.718, 19.023], [1.145, 3.132, 21.11], [3.864, 3.139, 21.294], [9.22, 8.362, 17.82], [3.972, 1.386, 17.738], [2.459, 8.254, 15.47], [4.978, 8.392, 21.571], [4.98, 1.39, 21.573], [2.209, 10.612, 13.355], [1.104, 8.389, 23.07], [8.787, 4.885, 23.11], [9.565, 10.024, 13.716], [10.234, 8.388, 21.595], [7.73, 4.926, 18.912], [10.449, 1.296, 19.426], [0.045, 10.082, 17.325], [1.104, 1.39, 23.07], [8.79, 1.384, 23.111], [7.787, 1.568, 14.984], [9.118, 6.637, 21.3], [3.547, 4.889, 23.108], [7.865, 2.914, 17.362], [6.676, 10.13, 15.441], [1.335, 6.285, 15.39], [6.19, 3.19, 15.484], [6.371, 6.582, 15.543], [10.482, 6.674, 17.403], [3.917, 1.872, 15.588], [8.003, 10.05, 17.307], [2.457, 8.311, 18.863], [10.436, 7.937, 14.789], [7.78, 4.74, 15.576], [7.251, 9.756, 12.086], [2.708, 4.142, 14.724], [9.674, 2.937, 14.609], [2.767, 10.225, 17.209], [1.197, 9.976, 15.226], [8.759, 0.544, 12.167], [7.891, 6.836, 17.25], [1.171, 1.903, 15.205], [10.293, 3.012, 17.503], [1.941, 2.0, 11.886]]}, "run_times": ["melt and quench of 2 cells with the learned potential PET-MAD, 64 runs (164 atoms): 2,374 to 6,176 s each on 4 vCPUs (AMD EPYC, Intel Xeon).", "r²SCAN relaxation, 128 runs (164 atoms): 116 to 1,543 s each on 16 vCPUs (AMD EPYC, Intel Xeon).", "HSE06 single point, 4 runs (164 atoms): 417 to 856 s each on 16 vCPUs (AMD EPYC, Intel Xeon)."]}